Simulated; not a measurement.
{"guest": "H", "face": "θ-CuAl₂(001)", "about": "H on the face and between the atoms under it. That bears on whether it gathers at the face of a growing film of CuAl2, or is buried in it. The face was cut from the crystal with a = 6.04, c = 4.87 Å, with Al outermost.", "coverage": "1 H atom in the cell, or 1.4 on each nm²", "method": "Plane-wave PAW DFT in VASP 6.6.1, with its usual datasets at 450 eV. rev-vdW-DF2 made the structures, from the proposals of the learned potential PET-MAD. RPBE, BEEF-vdW and r²SCAN+rVV10 are single points on those, with all lengths scaled to each one's own lattice. The face is an ideal one, in a small cell with no other defect, and energies are electronic unless they say otherwise. The slab is Al48Cu20, 11.9 Å thick with its lowest 24 atoms held, in a cell of 0.73 nm² by 25.7 Å. Its k-mesh is 3×3 for structures and 4×4 shifted for energies, which are extrapolated from a Gaussian smearing of 0.2 eV, and have a dipole correction. The slab's runs have no spin, and each state was tested for a magnet from one start in rev-vdW-DF2. Against rev-vdW-DF2's, lengths are +1.1% in RPBE, +0.4% in BEEF-vdW, -1.1% in r²SCAN+rVV10. A depth is measured from the surface that a ball of radius 4 Å traces as it rolls over the film's nuclei. An atom is on the face where that is negative, shallow down to 2.15 Å, and deep from there to 5 Å.", "search": "PET-MAD relaxed 224 starts of the atom, on the face and under it, and found 10 minima that leave the other atoms on their sites. DFT relaxed the lowest few of each zone, and also started in up to three shallow holes where PET-MAD has no minimum. A zone's state is the lowest that ended there. Any structure in which whole planes of the film had slid was set aside, even if lower, since these values are for the unfaulted film. PET-MAD then tried 14 bands between near minima, and 48 pushes of the atom. A top is the highest saddle that DFT converged on the lowest route that was found between two states, and was followed down on both sides. A route may begin at any site on the face whose depth is less than −0.8 Å, since moves along the face are taken to be easier. A lower state or route may exist, and a hop this near the face needn't have the bulk's barrier.", "known_errors": ["Our check against measurements, mostly quoted ones, had only lone atoms in pure metals, with no halogen and only two on a lattice site. It added the interstitials' zero-point energies. For the deepest H's energy against the enthalpy of solution in the bulk, in 14 cases (H), rev-vdW-DF2 was off by a mean 0.11 eV (24% of their mean size), and by 21% in the changes between them, which met our mark. The first figure is 42% in RPBE, 52% in BEEF-vdW and 23% in r²SCAN+rVV10. For the face's state against the deepest, beside the enthalpy of segregation, in 15 cases (C, S, Si and H), rev-vdW-DF2 was off by a mean 0.29 eV (23% of their mean size), and by 56% in the changes between them, which missed our mark. The first figure is 25% in RPBE, 25% in BEEF-vdW and 30% in r²SCAN+rVV10. Those on a lattice site were off by 0.70 eV (50%) and 0.75 eV (79%), against measurements that we had marked beforehand as weak.", "For the barriers against measured ones, most of which are of diffusion in the bulk and were set beside the inner hop's, in 15 cases (C, H, N and O), rev-vdW-DF2 was off by a mean 0.24 eV (18% of their mean size), and by 34% in the changes between them, which missed our mark. The first figure is 17% in RPBE, 19% in BEEF-vdW and 19% in r²SCAN+rVV10.", "In random samples, the differences between a case's states and tops moved by a mean 0.01 eV (1% of their mean size) and at most 0.10 eV, in 174 cases, with two more k-points each way in rev-vdW-DF2. Lone atoms' formation energies then moved by a mean 0.01 eV (1% of their mean size) and at most 0.14 eV, in 171 cases. The Bader charges' grid wasn't tested.", "Our DFT code, a second code with its own datasets, differed on the energies between states and tops by a mean 0.02 eV (1% of their mean size) and at most 0.14 eV, in 122 cases, and in r²SCAN+rVV10 by a mean 0.02 eV (1% of their mean size) and at most 0.15 eV, in 122 cases. It didn't repeat the formation energies.", "On lattice sites, a larger slab moved those differences in rev-vdW-DF2 by a mean 0.11 eV (13% of their mean size) and at most 0.53 eV, in 18 cases, and the formation energies by a mean 0.09 eV (5% of their mean size) and at most 0.59 eV, in 20 cases.", "Between the atoms, a larger slab moved those differences in rev-vdW-DF2 by a mean 0.08 eV (4% of their mean size) and at most 0.37 eV, in 9 cases, and the formation energies by a mean 0.05 eV (4% of their mean size) and at most 0.20 eV, in 9 cases.", "With three times the starts, on the same potential, 1 of 119 states and 1 of 15 tops were new or over 0.05 eV lower."], "states": {"on the face": {"formation_energy_eV": {"from": "½ H2, in the gas", "rev-vdW-DF2": -0.06, "RPBE": 0.03, "BEEF-vdW": -0.01, "r²SCAN+rVV10": -0.05, "range": "0.09 eV, of values near zero", "signs": "too near zero to tell"}, "in_rev-vdW-DF2": {"depth_Å": -1.61, "height_over_the_clean_face's_outermost_atoms_Å": 1.95, "nearest_neighbours_Å": {"Al": [1.61]}, "bader_charge_e": -0.68, "largest_move_of_a_film_atom_Å": 0.48, "strain_energy_of_the_film_without_its_guests_on_the_structures_mesh_eV": 0.16, "wavenumbers_cm-1": "359 454 1699", "it_and_its_neighbours_Å": "H 0.00 0.00 1.95; Al 0.00 -0.48 0.41"}}, "shallow": {"formation_energy_eV": {"from": "½ H2, in the gas", "rev-vdW-DF2": 0.41, "RPBE": 0.59, "BEEF-vdW": 0.6, "r²SCAN+rVV10": 0.44, "range": "0.19 eV, 37% of their mean size", "signs": "agree"}, "energy_over_that_on_the_face_eV": {"rev-vdW-DF2": 0.46, "RPBE": 0.56, "BEEF-vdW": 0.61, "r²SCAN+rVV10": 0.49, "range": "0.15 eV, 28% of their mean size", "signs": "agree"}, "in_rev-vdW-DF2": {"depth_Å": 1.23, "height_over_the_clean_face's_outermost_atoms_Å": -1.42, "nearest_neighbours_Å": {"Al": [1.78, 1.78, 2.05, 2.07]}, "bader_charge_e": -0.99, "largest_move_of_a_film_atom_Å": 0.18, "strain_energy_of_the_film_without_its_guests_on_the_structures_mesh_eV": 0.27, "wavenumbers_cm-1": "715 749 1356", "it_and_its_neighbours_Å": "H 0.00 0.00 -1.42; Al -0.01 -1.53 -2.32; Al -0.01 1.52 -2.34; Al -1.37 0.01 0.11; Al 1.39 0.01 0.12"}}, "deep": {"formation_energy_eV": {"from": "½ H2, in the gas", "rev-vdW-DF2": 0.37, "RPBE": 0.56, "BEEF-vdW": 0.55, "r²SCAN+rVV10": 0.45, "range": "0.19 eV, 39% of their mean size", "signs": "agree"}, "energy_over_that_on_the_face_eV": {"rev-vdW-DF2": 0.43, "RPBE": 0.52, "BEEF-vdW": 0.56, "r²SCAN+rVV10": 0.49, "range": "0.13 eV, 26% of their mean size", "signs": "agree"}, "in_rev-vdW-DF2": {"depth_Å": 4.92, "height_over_the_clean_face's_outermost_atoms_Å": -5.17, "nearest_neighbours_Å": {"Al": [1.68, 1.68]}, "bader_charge_e": -0.92, "largest_move_of_a_film_atom_Å": 0.25, "strain_energy_of_the_film_without_its_guests_on_the_structures_mesh_eV": 0.26, "wavenumbers_cm-1": "512 597 1789", "it_and_its_neighbours_Å": "H 0.00 0.00 -5.17; Al 0.00 1.58 -4.58; Al 0.00 -1.58 -4.58"}}}, "barriers": {"rates": "By transition-state theory for one atom, at kT/h over the highest in free energy of the top and the two states, with no tunnelling or count of equivalent paths. Only that atom vibrates, harmonically and as in rev-vdW-DF2, with modes under 50 cm⁻¹ raised to that. At a top it has the two modes across its own motion.", "°C": [200, 300, 400], "from the face to the shallow state": {"route": "PET-MAD had only a detour, so DFT searched from the straight line between the buried state and a near site on the face.", "inward": {"barrier_eV": {"rev-vdW-DF2": 0.83, "RPBE": 0.93, "BEEF-vdW": 0.97, "r²SCAN+rVV10": 0.93, "range": "0.14 eV, 15% of their mean size"}, "rev-vdW-DF2_zero_point_change_to_the_top_eV": -0.03, "rev-vdW-DF2_prefactor_at_300_°C_per_s": "6.6e+12", "log10_rate_constant_per_s": {"rev-vdW-DF2": [4.2, 5.7, 6.8], "RPBE": [3.2, 4.9, 6.1], "BEEF-vdW": [2.7, 4.5, 5.7], "r²SCAN+rVV10": [3.2, 4.9, 6.1], "range": [1.5, 1.2, 1.1]}}, "outward": {"barrier_eV": {"rev-vdW-DF2": 0.37, "RPBE": 0.37, "BEEF-vdW": 0.36, "r²SCAN+rVV10": 0.43, "range": "0.07 eV, 18% of their mean size"}, "rev-vdW-DF2_zero_point_change_to_the_top_eV": -0.04, "rev-vdW-DF2_prefactor_at_300_°C_per_s": "1.1e+13", "log10_rate_constant_per_s": {"rev-vdW-DF2": [9.5, 10.2, 10.7], "RPBE": [9.5, 10.2, 10.7], "BEEF-vdW": [9.6, 10.3, 10.7], "r²SCAN+rVV10": [8.8, 9.6, 10.2], "range": [0.8, 0.7, 0.5]}}, "top_in_rev-vdW-DF2": {"depth_Å": 0.16, "height_over_the_clean_face's_outermost_atoms_Å": -0.36, "nearest_neighbours_Å": {"Al": [1.73, 1.73]}, "bader_charge_e": -0.95, "largest_move_of_a_film_atom_Å": 0.4, "strain_energy_of_the_film_without_its_guests_on_the_structures_mesh_eV": 0.35, "wavenumbers_cm-1": "523 1585", "it_and_its_neighbours_Å": "H 0.00 0.00 -0.36; Al -1.64 0.02 0.19; Al 1.64 0.02 0.19"}, "minima_on_its_two_sides_in_rev-vdW-DF2": {"outer": {"is": "on the face", "depth_Å": -1.3, "eV_against_the_top_on_the_structures_mesh": -0.72}, "inner": {"is": "shallow", "depth_Å": 1.22, "eV_against_the_top_on_the_structures_mesh": -0.35}}}, "from the shallow state to the deep state": {"route": "PET-MAD's route has 1 saddle.", "inward": {"barrier_eV": {"rev-vdW-DF2": 0.24, "RPBE": 0.25, "BEEF-vdW": 0.25, "r²SCAN+rVV10": 0.31, "range": "0.07 eV, 27% of their mean size"}, "rev-vdW-DF2_zero_point_change_to_the_top_eV": -0.04, "rev-vdW-DF2_prefactor_at_300_°C_per_s": "1.2e+13", "log10_rate_constant_per_s": {"rev-vdW-DF2": [10.8, 11.3, 11.6], "RPBE": [10.7, 11.2, 11.5], "BEEF-vdW": [10.8, 11.3, 11.6], "r²SCAN+rVV10": [10.1, 10.7, 11.1], "range": [0.7, 0.6, 0.5]}}, "outward": {"barrier_eV": {"rev-vdW-DF2": 0.28, "RPBE": 0.29, "BEEF-vdW": 0.3, "r²SCAN+rVV10": 0.31, "range": "0.03 eV, 10% of their mean size"}, "rev-vdW-DF2_zero_point_change_to_the_top_eV": -0.04, "rev-vdW-DF2_prefactor_at_300_°C_per_s": "9.9e+12", "log10_rate_constant_per_s": {"rev-vdW-DF2": [10.5, 10.9, 11.3], "RPBE": [10.3, 10.8, 11.2], "BEEF-vdW": [10.2, 10.8, 11.1], "r²SCAN+rVV10": [10.1, 10.6, 11.0], "range": [0.4, 0.3, 0.3]}}, "top_in_rev-vdW-DF2": {"depth_Å": 2.61, "height_over_the_clean_face's_outermost_atoms_Å": -2.77, "nearest_neighbours_Å": {"Al": [1.69, 1.69]}, "bader_charge_e": -0.93, "largest_move_of_a_film_atom_Å": 0.26, "strain_energy_of_the_film_without_its_guests_on_the_structures_mesh_eV": 0.37, "wavenumbers_cm-1": "453 1770", "it_and_its_neighbours_Å": "H 0.00 0.00 -2.77; Al 0.00 1.58 -2.19; Al 0.00 -1.58 -2.17"}, "minima_on_its_two_sides_in_rev-vdW-DF2": {"outer": {"is": "shallow", "depth_Å": 1.22, "eV_against_the_top_on_the_structures_mesh": -0.24}, "inner": {"is": "deep", "depth_Å": 4.22, "eV_against_the_top_on_the_structures_mesh": -0.24}}}}, "run_times": ["rev-vdW-DF2 single points on a crystal at several volumes in VASP (6 atoms): 532 s on 16 vCPUs (AMD EPYC).", "RPBE single points on a crystal at several volumes in VASP (6 atoms): 125 s on 16 vCPUs (AMD EPYC).", "BEEF-vdW single points on a crystal at several volumes in VASP (6 atoms): 625 s on 16 vCPUs (AMD EPYC).", "r²SCAN+rVV10 single points on a crystal at several volumes in VASP (6 atoms): 693 s on 16 vCPUs (AMD EPYC).", "a search with the learned potential PET-MAD, 5 runs (68 to 69 atoms): 26 to 1,063 s each on 16 vCPUs (AMD EPYC, Intel Xeon).", "rev-vdW-DF2 relaxation of a slab in VASP, with the learned potential PET-MAD choosing the steps, 14 runs (68 to 69 atoms): 697 to 1,561 s each on 16 vCPUs (AMD EPYC, Intel Xeon).", "rev-vdW-DF2 single point on a slab in VASP, with Bader's charges by critic2, 7 runs (68 to 69 atoms): 349 to 525 s each on 16 vCPUs (AMD EPYC, Intel Xeon).", "RPBE, BEEF-vdW and r²SCAN+rVV10 single points on a slab in VASP, 6 runs (68 to 69 atoms): 1,553 to 2,868 s each on 16 vCPUs (AMD EPYC, Intel Xeon).", "rev-vdW-DF2 test for spin in VASP (68 atoms): 2,000 s on 16 vCPUs (AMD EPYC).", "rev-vdW-DF2 test for spin, force constants of a guest, and single point without it in VASP, 5 runs (69 atoms): 1,400 to 3,308 s each on 16 vCPUs (AMD EPYC).", "rev-vdW-DF2 search for a saddle in VASP, with the learned potential PET-MAD choosing the steps, 2 runs (69 atoms): 1,133 to 1,246 s each on 16 vCPUs (AMD EPYC).", "rev-vdW-DF2 relaxations from a saddle's two sides in VASP, with the learned potential PET-MAD choosing the steps, 2 runs (69 atoms): 2,316 to 2,632 s each on 16 vCPUs (AMD EPYC).", "rev-vdW-DF2 band between two minima in VASP, with the learned potential PET-MAD choosing the steps (69 atoms): 3,384 s on 32 vCPUs (AMD EPYC).", "rev-vdW-DF2 relaxation of a molecule, and its single points in four functionals, in VASP (2 atoms): 132 s on 16 vCPUs (AMD EPYC)."]}